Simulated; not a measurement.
{"formula": "YPd3Cu8", "space_group": "P3m1", "property": "electric field gradients and quadrupole couplings", "method": {"name": "r²SCAN", "program": "our DFT code", "known_error": "In our tests on 74 crystals, 83 quadrupole couplings of various elements lay typically 10% from the measured ones, and within 25% four times in five, though small ones can be far off."}, "notes": ["The gradients are for atoms at rest. Vzz is the tensor's principal value of largest size. A coupling is the size of eQVzz/h, for the isotope's tabulated quadrupole moment Q (Stone, IAEA, INDC(NDS)-0833, 2021). A site's number counts its element's sites in the structure's order."], "caution": "Some of these results are doubtful; see the notes after them.", "structure": {"cell": {"a": 4.867, "c": 7.905}, "sites": [["Y", "1a", 0, 0, 0], ["Pd", "1a", 0, 0, 0.3755], ["Pd", "1b", "1/3", "2/3", 0.4989], ["Pd", "1b", "1/3", "2/3", 0.862], ["Cu", "1c", "2/3", "1/3", 0.4318], ["Cu", "1c", "2/3", "1/3", 0.9318], ["Cu", "3d", 0.4965, 0.5035, 0.1936], ["Cu", "3d", 0.8353, 0.1647, 0.6744]], "relaxed_in": "r²SCAN", "starting_structure": "a calculated one from the Alexandria database"}, "values": {"sites": {"Y": {"Vzz_1e21_V_per_m2": null}, "Pd1": {"Vzz_1e21_V_per_m2": 5.4, "asymmetry": 0.0, "isotope": "105Pd", "quadrupole_coupling_size_MHz": 86.2, "highest_NQR_line_MHz": 25.9}, "Pd2": {"Vzz_1e21_V_per_m2": null}, "Pd3": {"Vzz_1e21_V_per_m2": -3.76, "asymmetry": 0.0, "isotope": "105Pd", "quadrupole_coupling_size_MHz": 60.0, "highest_NQR_line_MHz": 18.0}, "Cu1": {"Vzz_1e21_V_per_m2": -0.64, "asymmetry": 0.0, "Vzz_axis": "along c", "isotope": "63Cu", "quadrupole_coupling_size_MHz": 3.4, "highest_NQR_line_MHz": 1.7}, "Cu2": {"Vzz_1e21_V_per_m2": -3.77, "asymmetry": 0.0, "Vzz_axis": "along c", "isotope": "63Cu", "quadrupole_coupling_size_MHz": 20.1, "highest_NQR_line_MHz": 10.0}, "Cu3": {"Vzz_1e21_V_per_m2": 3.42, "asymmetry": 0.9, "Vzz_axis": "at right angles to c", "isotope": "63Cu", "quadrupole_coupling_size_MHz": 18.2, "highest_NQR_line_MHz": 10.3}, "Cu4": {"Vzz_1e21_V_per_m2": 2.16, "asymmetry": 0.23, "Vzz_axis": "at 23° to its shortest bond (to Cu)", "isotope": "63Cu", "quadrupole_coupling_size_MHz": 11.5, "highest_NQR_line_MHz": 5.79}}}, "ground_state": {"method": "r²SCAN", "program": "our DFT code", "energy_above_hull_meV_per_atom": 93, "magnetic_order": "none"}, "notes_on_the_results": {"notes": ["In 10²¹ V/m², Vzz comes out as +0.09 (asymmetry 0.00) at Y and +0.25 (asymmetry 0.00) at Pd2. That isn't given as a value, since it changes much with the k-points.", "At Cu1, a coarser mesh of k-points changes the gradient by 5%.", "By Löwdin's projections, Cu2's d orbitals hold 9.76 electrons, and dxy + dx²−y² − (dxz + dyz)/2 − dz² is +0.01, with z along the axis of Vzz; Cu3's d orbitals hold 9.76 electrons, and dxy + dx²−y² − (dxz + dyz)/2 − dz² is +0.01, with z along the axis of Vzz; Cu4's d orbitals hold 9.78 electrons, and dxy + dx²−y² − (dxz + dyz)/2 − dz² is +0.01, with z along the axis of Vzz. These counts move charge from anions to cations, so they compare only between sites with like neighbours, and to about 0.03 electron. A positive imbalance makes Vzz more positive, but uneven p orbitals, which aren't counted, often outweigh it.", "The gradient at Pd1 and Pd3 is what is left of large parts that cancel. In our repeats of gradients over 0.3 × 10²¹ V/m² that passed our other checks, our DFT code's and VASP's sizes differed by over a quarter at 3 of 36 sites of Pd and 12 of 55 of Pt.", "At Pd1 and Pd3, a coarser mesh of k-points may change the gradient by up to a quarter, or by 0.04 × 10²¹ V/m² where it is small.", "Where the asymmetry is near 1, Vzz's sign and axis say little."]}, "run_times": {"this_property": ["Our DFT code, r²SCAN single point with electric field gradients (12 atoms, 1,352 k-points): 48 s on 16 vCPUs (Intel Xeon).", "Our DFT code, r²SCAN single point with electric field gradients (12 atoms, 700 k-points): 1.9 min on 4 vCPUs (Intel Xeon).", "Our DFT code, r²SCAN single point (12 atoms, 700 k-points): 2.6 min on 4 vCPUs (Intel Xeon).", "Together these used 31 vCPU-minutes."]}}